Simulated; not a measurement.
{"formula": "Y3Mo2N6", "space_group": "I4/mmm", "property": "relaxed structure and formation energy", "method": {"name": "r²SCAN", "program": "dft", "known_error": "On compounds other than oxides and halides in our tests, it missed measured formation enthalpies by 0.06 eV per atom and volumes by 1.6% on average. Its competing phases and elements may have used one too. Put on one zero, their energies agreed within 0.13 meV per atom in nine of ten, but about one magnetic run in fifty ended in another state."}, "notes": ["A learned potential took the relaxation's first steps, and DFT finished it. No distortion of lower symmetry was looked for, except any that an order of spins or orbitals brings, so the crystal may be unstable against one.", "The hull is built from a list of measured and predicted phases of these elements, in the same method. Most of those were relaxed by a learned potential and then loosely by DFT, which in a few left the potential's cell as it was.", "In our tests the cohesive energies of 22 transition metals missed by 0.4 eV per atom on average, and a compound carries its elements' errors in proportion.", "The states at the Fermi level are averaged over about 0.1 eV.", "A label such as Y1 counts that element's sites, in the structure's order.", "The formation energy is relative to hcp Y (ferromagnetic in r²SCAN, unlike the real metal; the moments lower it by about 40 meV per atom), bcc Mo and N₂ molecules.", "Our list of phases has no other structure of this formula, so none was compared."], "structure": {"cell": {"a": 3.923, "c": 18.696}, "sites": [["Y", "2a", 0, 0, 0], ["Y", "4e", 0, 0, 0.1803], ["Mo", "4e", 0, 0, 0.4031], ["N", "4e", 0, 0, 0.2994], ["N", "8g", 0, 0.5, 0.0846]], "relaxed_in": "r²SCAN", "before_relaxation": {"source": "a guess, made by putting other elements into a structure that a learned potential had relaxed, and scaling its cell", "space_group": "I4/mmm", "cell": {"a": 3.856, "c": 19.258}, "sites": [["Y", "2a", 0, 0, 0], ["Y", "4e", 0, 0, 0.1806], ["Mo", "4e", 0, 0, 0.4], ["N", "4e", 0, 0, 0.3035], ["N", "8g", 0, 0.5, 0.087]]}}, "values": {"formation_energy_eV_per_atom": -1.214, "energy_above_hull_meV_per_atom": 127, "cohesive_energy_eV_per_atom": 5.97, "band_gap_eV": 0.0, "states_at_fermi_level_per_eV_per_atom": 0.33, "unenhanced_sommerfeld_coefficient_mJ_per_K2_per_mol_of_atoms": 0.78, "density_g_per_cm3": 6.26, "volume_Å3_per_atom": 13.08, "magnetic_order": "none", "dimensions_of_bonding": 3, "is_polar": false, "nearest_neighbours_Å": {"Mo–N": 1.94, "Y–N": 2.23}, "neighbours": {"Y1": "8 N at 2.52 Å, 8 Mo at 3.31 Å and 2 Y at 3.37 Å [YN₈ cube]", "Y2": "9 N (1 at 2.23, 4 at 2.66 and 4 at 2.80 Å), 4 Mo at 3.18 Å and 1 Y at 3.37 Å", "Mo": "5 N (1 at 1.94 and 4 at 1.97 Å) and 8 Y (4 at 3.18 and 4 at 3.31 Å)", "N1": "1 Mo at 1.94 Å and 5 Y (1 at 2.23 and 4 at 2.80 Å)", "N2": "2 Mo at 1.97 Å (167° apart) and 4 Y (2 at 2.52 and 2 at 2.66 Å)"}, "shortest_distances_of_other_pairs_Å": {"Mo–Mo": 3.62}, "lowest_mixture_of_other_formulas": [{"formula": "YMoN3", "space_group": "C2/c", "share_of_atoms": 0.455, "formation_energy_eV_per_atom": -1.115, "structure_is_from": "the Materials Project"}, {"formula": "YMoN2", "space_group": "Pnma", "share_of_atoms": 0.364, "formation_energy_eV_per_atom": -1.312, "structure_is_from": "Alexandria"}, {"formula": "YN", "space_group": "Fm-3m", "share_of_atoms": 0.182, "formation_energy_eV_per_atom": -1.959, "structure_is_from": "the Materials Project"}], "energy_above_that_mixture_meV_per_atom": 127}, "notes_on_the_results": {"notes": ["No lower state came from starting with parallel or opposed spins. The first, coarse run had moments, which died in the relaxation."]}, "run_times": {"relaxation_and_ground_state": ["The learned potential PET-MAD, first guess at the structure, which DFT may not use (11 atoms): 13 s on 4 vCPUs (AMD EPYC).", "r²SCAN single point, 9 runs (11 atoms): from 7 s (243 k-points, light settings) to 18 s (243 k-points, spin-polarised, light settings) on 4 vCPUs (AMD EPYC), summing to 94 s.", "r²SCAN single point, 4 runs (22 atoms, spin-polarised, light settings): from 10 s (128 k-points) to 18 s (196 k-points) on 16 vCPUs (AMD EPYC), summing to 52 s.", "r²SCAN relaxation, 3 runs (11 atoms): from 10 s (675 k-points, 6 steps) to 14 s (256 k-points, spin-polarised, 8 steps) on 16 vCPUs (AMD EPYC), summing to 37 s.", "r²SCAN single point with band energies (11 atoms, 400 k-points, bands at 157 k-points): 9 s on 16 vCPUs (AMD EPYC).", "Together these used 33 vCPU-minutes."]}}